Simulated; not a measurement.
{"formula": "CuCd(SeO3)2", "space_group": "P2_1/c", "property": "relaxed structure and ground state", "method": {"name": "revPBE", "program": "dft", "in_general": "The crystal is relaxed with density functional theory in a plane-wave PAW code, using revPBE, a GGA functional, with spin. DFT starts from a learned potential's guess (PET-MAD or PET-OMat) where that lies near the starting structure, and from the starting structure too where the guess goes far. A few collinear magnetic orders are tried wherever a moment survives, and the relaxation keeps the starting symmetry unless such an order lowers it. All this is at 0 K, for perfectly ordered crystals, without zero-point energy, spin–orbit coupling, a Hubbard U or long-range dispersion forces."}, "values": {"volume_Å3_per_atom": 17.67, "density_g_per_cm3": 4.04, "formation_energy_eV_per_atom": -0.724, "band_gap_eV": 1.03, "least_direct_gap_eV": 1.04, "magnetic_order": "antiferromagnetic", "net_spin_moment_μB_per_formula_unit": 0.0, "largest_atomic_spin_moment_μB": 0.59}, "structure": {"cell": {"a": 7.373, "b": 12.7, "c": 7.593, "beta": 96.14}, "sites": [["Cu", "4e", 0.1987, 0.1097, 0.4951], ["Cd", "4e", 0.249, 0.0229, 0.0124], ["Se", "4e", 0.0408, 0.7096, 0.7029], ["Se", "4e", 0.4309, 0.5904, 0.1921], ["O", "4e", 0.0243, 0.6471, 0.9024], ["O", "4e", 0.0217, 0.6057, 0.5499], ["O", "4e", 0.1709, 0.2311, 0.3338], ["O", "4e", 0.2877, 0.0191, 0.6985], ["O", "4e", 0.3539, 0.0351, 0.3292], ["O", "4e", 0.4592, 0.61, 0.4176]], "relaxed_in": "revPBE", "starting_structure": "a measured one from the Crystallography Open Database", "before_relaxation": {"space_group": "P2_1/c", "cell": {"a": 7.515, "b": 10.394, "c": 7.257, "beta": 94.4}, "sites": [["Cu", "4e", 0.1835, 0.0819, 0.4769], ["Cd", "4e", 0.2396, 0.0497, 0.0134], ["Se", "4e", 0.0676, 0.7201, 0.7462], ["Se", "4e", 0.4468, 0.6071, 0.1975], ["O", "4e", 0.0433, 0.6198, 0.9278], ["O", "4e", 0.0477, 0.6139, 0.5687], ["O", "4e", 0.139, 0.2109, 0.2787], ["O", "4e", 0.2882, 0.011, 0.7123], ["O", "4e", 0.3685, 0.0144, 0.3305], ["O", "4e", 0.4866, 0.6382, 0.424]]}}, "measured": ["Measured at an unlisted temperature: a = 7.515 Å, b = 10.394 Å, c = 7.257 Å and β = 94.40° (Cao et al., Dalton Transactions, 2015; COD 7035127). The relaxed volume is 25.1% larger. In the measured cell, the relaxed fractional coordinates put the farthest atom 0.50 Å from its measured place. One Cu atom's 5 nearest O in the measured crystal lie at a mean of 2.04 Å, and in the relaxed one the same atoms lie at a mean of 2.29 Å. One Se atom's 3 nearest O in the measured crystal lie at a mean of 1.70 Å, and in the relaxed one the same atoms lie at a mean of 1.74 Å. Either the calculation or the measurement may be at fault, since published coordinates are often much less sure than the cell."], "notes_on_the_results": {"notes": ["Relaxed CuCd(SeO₃)₂: space group P2_1/c, 40 atoms in the primitive cell, 17.67 Å³ per atom, 4.04 g/cm³", "Neighbours: Cu has 4 O at 1.95 to 2.03 Å [CuO₄, with angles of 90 to 161°]. Cd has 6 O at 2.26 to 2.45 Å. Se1 and Se2 have 3 O at 1.72 to 1.76 Å [SeO₃ trigonal pyramid]. O1 and O3 have 1 Se at 1.73 Å and 1 Cu at 1.95 to 1.97 Å (Se–O–Cu 118 to 127°). O2 and O6 have 1 Se at 1.72 to 1.75 Å and 2 Cd at 2.26 to 2.45 Å. O4 and O5 have 1 Se at 1.75 to 1.76 Å, 1 Cu at 1.98 to 2.03 Å (Se–O–Cu 116 to 126°) and 1 Cd at 2.43 to 2.45 Å. The shortest Cd–Cd distance is 3.70 Å and Cu–Cd 3.88 Å.", "DFT ends in this structure from a learned potential's guess, which lay near the starting structure.", "Formation energy: −0.724 eV per atom, from fcc Cu (space group Fm-3m), hcp Cd (space group P6_3/mmc), trigonal Se (space group P3_121) and O₂ molecules.", "Magnetism: antiferromagnetic, with no net moment. Spins are opposed in all of the Cu–Cu pairs at 4.05 Å and in none at 5.21 Å. The spins form alternating (100) layers, 2.9 to 4.4 Å apart. The moments within atomic spheres, whose radii are about 0.4 of each atom's shortest bond and so grow with it, are Cu ±0.59, O1 ±0.10, O3 ±0.10, O4 ±0.05, O5 ±0.06 μB.", "This is the lowest state found from 19 collinear starts. On the structure relaxed from parallel spins, rougher runs with fewer k-points give the states these energies in meV per Cu, by the share of Cu–Cu pairs that are opposed: this order (all at 4.05 Å, none at 5.21 Å and all at 5.24 Å), −3.3; none at 4.05 Å, none at 5.21 Å and all at 5.24 Å, −3.2; none at 4.05 Å, half at 5.21 Å and all at 5.24 Å, −1.0; all at 4.05 Å, half at 5.21 Å and all at 5.24 Å, −1.0; parallel, 0. With the full k-points, and relaxed only where that promised a gain, this state lies 3.2 meV per Cu below parallel spins. Relaxing this order promised next to no gain, so its structure is the one to which the parallel start relaxed. The list leaves out further states, from 0.0 up.", "Band gap (revPBE): 1.03 eV, indirect, from a point near k = (0.28, 0.06, 0.43) to the zone-boundary point k = (0.5, 0.5, 0). The least direct gap is 1.04 eV, at Γ. Here k is in the reciprocal axes of the conventional cell."]}, "run_times": {"this_calculation": ["The learned potential PET-MAD, first guess at the structure, which DFT may not use (40 atoms): 17 s on 4 vCPUs (AMD EPYC).", "revPBE single point, 26 runs (spin-polarised): from 10 s (40 atoms, 18 k-points, light settings) to 56 s (40 atoms, 60 k-points) on 16 vCPUs, summing to 10 min.", "revPBE single point (40 atoms, 18 k-points, light settings): 17 s on 4 vCPUs (AMD EPYC).", "revPBE relaxation, 4 runs (spin-polarised): from 24 s (40 atoms, 36 k-points, 2 steps) to 1.7 min (40 atoms, 36 k-points, 11 steps) on 16 vCPUs (AMD EPYC), summing to 4.1 min.", "revPBE single point with band energies, 2 runs (40 atoms, 60 k-points, spin-polarised): 76 s (bands at 31 k-points) and 1.8 min (bands at 69 k-points) on 16 vCPUs (AMD EPYC).", "Together these used 4.6 vCPU-hours."]}}